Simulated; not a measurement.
{"formula": "Sm2Tc2O7", "space_group": "Fd-3m", "property": "orbital make-up of the electronic states", "method": {"name": "r²SCAN, with Löwdin's projections of the states", "program": "our DFT code", "known_error": "In our tests on 61 crystals, our DFT code and VASP agreed within 0.05 eV on a centre and 1 point on a share nine times in ten, but another choice of orbitals often changes a share by 10 to 60% of itself, and typically moves a centre by 0.1 eV, or by 0.3 for an early metal's d and 0.7 for a metal's p."}, "notes": ["Our DFT code projects the states on free atoms' orbitals, made orthogonal by Löwdin's method, and our own script averages over energy, so counts and shares are approximate.", "A shell's centre is the mean energy of the middle 80% of its filled states, over all its element's atoms, and its marks are the means around their 10% and 90% points. Its count includes its share of the bonds, so a formally empty shell has one too.", "What a shell has below the lowest energy that is counted, as in the 2s bands of N, O and F, is left out, so its count can be short.", "Energies are from the valence-band top, and states are counted down to −12 eV. A shell may have gaps between its marks, so its centre is a mean and needn't be a level. Weight in a distant band can pull a mark far out, and the centre too.", "The shares of the highest filled and the lowest empty state are means over any states that are degenerate with them. Those within 0.3 eV can differ, since a flatter band nearby can outweigh that state.", "The rest of the states lies in shells that aren't named, such as most elements' outer s, or in no orbital, as between the atoms. Most metals' empty p shells aren't projected on, so their neighbours' counts and shares take in part of that weight.", "The d shell of Sm is wide enough to take in part of the neighbours' states, so its weight in the filled states can be too high.", "The remaining notes are on the crystal's structure and ground state.", "Sm is calculated as trivalent, with its 4f electrons held in the core, so their moment and levels are left out. Its PAW file is pslibrary's, regenerated with an added f projector that was set by agreement with VASP.", "Sm's empty 4f level may really lie below the conduction band, and narrow the gap.", "r²SCAN can choose the wrong magnetic order, or give one to a crystal that really has none."], "caution": "The crystal's structure or ground state is in some doubt; see the notes after the results.", "structure": {"origin_choice": 2, "cell": {"a": 10.357}, "sites": [["Sm", "16c", 0, 0, 0], ["Tc", "16d", 0.5, 0.5, 0.5], ["O", "8a", 0.125, 0.125, 0.125], ["O", "48f", 0.4174, 0.125, 0.125]], "relaxed_in": "r²SCAN", "starting_structure": "a calculated one from the Materials Project"}, "values": {"filled_shells": {"Sm 5d": {"electrons_per_atom": 1.2, "centre_eV": -4.44, "lower_mark_eV": -6.1, "upper_mark_eV": -2.4}, "Tc 4d": {"electrons_per_atom": 4.7, "centre_eV": -3.44, "lower_mark_eV": -6.5, "upper_mark_eV": -0.4}, "O 2p": {"electrons_per_atom": 4.9, "centre_eV": -3.98, "lower_mark_eV": -6.2, "upper_mark_eV": -2.1}}, "shares_within_0.3_eV_of_the_valence_band_top_percent": {"Tc 4d": 60, "O 2p": 35, "Sm 5d": 2, "the rest": 2}, "shares_within_0.3_eV_of_the_conduction_band_bottom_percent": {"Tc 4d": 83, "O 2p": 12, "Sm 5d": 2, "the rest": 3}, "shares_of_the_highest_filled_state_percent": {"Tc 4d": 60, "O 2p": 37, "Sm 5d": 1, "the rest": 2}, "shares_of_the_lowest_empty_state_percent": {"Tc 4d": 85, "O 2p": 9, "Sm 5d": 3, "the rest": 4}}, "ground_state": {"method": "r²SCAN", "program": "our DFT code", "energy_above_hull_meV_per_atom": 0, "magnetic_order_without_4f_moments": "antiferromagnetic"}, "notes_on_the_results": {"notes": ["The remaining notes are on the crystal's structure and ground state.", "In its magnetic order, a distortion shifts atoms by up to 0.02 Å, which is averaged out in the structure that is given.", "Without a U, the gap in r²SCAN of a compound with moments on an open d shell can be several times too narrow."]}, "run_times": {"this_property": ["Our DFT code, r²SCAN single point with density of states (44 atoms, 48 k-points, 384-point k-mesh for the density of states, spin-polarised): 3.7 min on 16 vCPUs (AMD EPYC)."]}}